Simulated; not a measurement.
{"formula": "TeO3", "space_group": "P6_322", "property": "Bader charges", "method": {"name": "r²SCAN, with Bader's analysis of the density", "program": "our DFT code", "known_error": "In our tests on over 100 crystals, our DFT code's and VASP's mean charges of an element differed by 0.01 e in the median, and by about 0.3 e at most, in perchlorates, where our DFT code's match a calculation with all the electrons."}, "notes": ["A Bader charge is not an oxidation state: in a salt it's usually smaller, and in an alloy it also counts how the atoms share the space.", "Our own script averages the atoms' charges, and gives any maximum of the density on a bond between two like atoms of a non-metal or metalloid to those atoms.", "The values leave out spin–orbit coupling."], "values": {"mean_charges_e": {"Te": 3.52, "O": -1.17}, "mean_basin_volumes_Å3": {"Te": 8.4, "O": 11.8}}, "structure": {"cell": {"a": 4.77, "c": 4.45}, "sites": [["Te", "2c", "1/3", "2/3", 0.25], ["O", "6g", 0.3395, 0, 0]], "relaxed_in": "r²SCAN", "starting_structure": "a calculated one from the Open Quantum Materials Database"}, "ground_state": {"method": "r²SCAN", "program": "our DFT code", "energy_above_hull_meV_per_atom": 76, "magnetic_order": "none"}, "notes_on_the_results": {"notes": ["The remaining notes are on the crystal's structure and ground state.", "The crystal lies 76 meV per atom above another structure of this formula, a measured one (COD 7035629) in space group R-3c.", "At its size, the gap in r²SCAN is typically 20 to 40% too narrow, by our tests, and can be under half the real one."]}, "run_times": {"this_property": ["Our DFT code, r²SCAN single point with Bader charges (8 atoms, 576 k-points): 10 s on 4 vCPUs (AMD EPYC)."]}}